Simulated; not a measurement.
{"material": "amorphous SiO₂/largely crystalline HfO₂ with an oxide layer of 50% Sm and 50% Te", "family": "dipole layers between amorphous silica and largely crystalline hafnia", "design": {"dopant": "Sm", "codopant": "Te", "share": 50}, "added_cations_1e14_per_cm2": {"Sm": 3.63, "Te": 3.63}, "method": "Learned potentials made this structure. NEP89 quenched the two films, and PET-MAD relaxed them, and then, with every mass set to 25 u, melted the middle of the stack at 5000 K, held it at 3200 K for 4.5 ps, cooled it to 1400 K in 9 ps and then to 100 K, and relaxed it. r²SCAN in our DFT code at 500 eV (PAW, Γ point, dipole correction) then relaxed it for up to 12 steps, towards 0.12 eV/Å. Atoms tagged 0 stayed where the potentials put them, and those tagged 2 moved as one body. The undoped stacks' and crystalline oxides' values were calculated beforehand in our DFT code, with the same PAW files. A threshold shift is the vacuum step of a blank, which is the same stack with a layer of HfO₂, less this stack's. The learned potential is poor for open 4f shells, so it melted Y in place of Sm, and only the DFT relaxation tells the two apart. There Sm is trivalent, with its 4f electrons held in the core, so their levels are left out of the gap.", "check_against_measurements": "This method missed its check: for six elements, differences between mean shifts were 0.32 V off, where 0.25 was allowed and predicting no change gives 0.44. That supports a large change's direction, and not its size. The other quantities are unchecked. No measured shift was compared for Sm. No measured shift was compared for Te.", "limits": "There is no silicon channel, gate metal or fixed charge, and the layer was put at the interface by hand. The potentials have no explicit long-range electrostatics. PET-MAD's energies favour large dipoles more than r²SCAN's do, so it probably exaggerates differences between layers. The slab's free faces can set its gap. The melt's height is fixed by an assumed volume for each oxide, which the added thickness mostly repeats.", "note": "This is one small glass. Its step scatters from glass to glass by 0.6 to 1.2 V, depending on the layer, so only the mean of many is a prediction. A state's shares are as our DFT code divides it among the atoms, and another division would give other shares.", "caution": "Some of these results are doubtful; see the notes after them.", "zero_of_the_shifts": "The blank only adds HfO₂ to HfO₂, which should shift nothing, yet its vacuum step lies 0.26 ± 0.05 V from that of the stack with no layer, for an unknown cause. So the zero of these shifts is unsure by about that much, and those from the blank were mostly more negative than the measured ones.", "threshold_shift_of_all_cells_V": {"mean": -0.492, "standard_error": 0.078, "cells": 128, "mean_from_the_stack_with_no_layer": -0.228}, "r2SCAN": {"vacuum_step_hafnia_less_silica_eV": -0.918, "slab_gap_eV": 4.128, "highest_filled_state_shares": {"Si": 0.0, "O": 0.96, "Hf": 0.04, "Sm": 0.0, "Te": 0.0}, "lowest_empty_state_shares": {"Si": 0.02, "O": 0.45, "Hf": 0.02, "Sm": 0.02, "Te": 0.5}, "threshold_shift_V": -1.224, "largest_force_left_eV_per_angstrom": 0.232, "dopants": {"Sm": {"effective_coordination_number": 6.41, "oxygen_bond_angstrom": 2.383, "share_of_its_oxygens_on_Si": 0.17, "share_of_its_oxygens_on_Hf": 0.62}, "Te": {"effective_coordination_number": 3.36, "oxygen_bond_angstrom": 1.947, "share_of_its_oxygens_on_Si": 0.42, "share_of_its_oxygens_on_Hf": 0.08}}, "Si_O_Si_bridges": 44, "oxygens_on_one_Si": 8, "O_O_bonds": 0}, "structure_from_the_learned_potentials": {"cell_angstrom": [10.5, 10.5, 30.0], "elements": "Si Si O O O Si O Si Si O O Si O O Si O O O O O O Si O O Si Si Si Si O O O Si O O O O Si O Si O O O O O Si O O O Si O O Si O Si O O Si O O O Si O Si O O O O O Si O Si O Hf O Hf O O O O O O O O O Hf Hf Hf Hf O O O O O O O Hf Hf Hf O O O O O Hf Hf O O O O Hf O Hf O O O Hf O Hf Hf O Hf O O Hf O O O O Hf Hf Hf O Hf O O O O O Hf O Hf O O O O O Sm Te O O Sm Te O Te O O O O Sm O O O Sm O Te O", "tags": "1101001110111000010010110100001001100010000000110111110001011111001110111111111111212121212221121122212222212222121221221212122121211121211112221111111111111111111111", "positions_angstrom": [[1.35, 10.2, 14.49], [5.768, 7.563, 9.68], [6.332, 1.3, 5.348], [3.915, 4.443, 11.916], [5.314, 8.679, 8.555], [4.929, 1.329, 6.201], [5.343, 2.528, 10.985], [8.111, 4.749, 10.57], [4.415, 0.176, 14.1], [9.841, 3.925, 7.075], [6.567, 4.81, 11.155], [10.384, 9.88, 11.657], [1.252, 4.383, 12.294], [1.359, 10.039, 5.594], [8.41, 9.022, 7.542], [3.289, 8.158, 5.775], [5.456, 6.79, 6.571], [8.91, 6.205, 10.529], [3.045, 9.826, 7.787], [9.927, 9.384, 7.113], [4.506, 6.664, 10.158], [8.284, 3.799, 7.536], [2.384, 2.56, 10.779], [8.052, 7.402, 12.722], [10.483, 0.13, 6.24], [9.434, 7.041, 11.836], [7.74, 1.018, 6.122], [6.879, 6.454, 7.266], [4.402, 2.863, 6.282], [0.426, 1.409, 7.11], [0.683, 0.283, 10.492], [3.821, 6.833, 6.554], [3.861, 0.31, 5.511], [4.185, 5.055, 18.759], [1.423, 6.174, 15.746], [8.003, 7.577, 6.937], [0.567, 2.962, 7.501], [3.082, 6.84, 8.032], [0.886, 1.943, 10.442], [7.867, 2.301, 7.109], [8.279, 9.181, 9.134], [9.19, 0.723, 5.368], [6.716, 6.516, 8.885], [3.444, 5.372, 5.927], [4.472, 10.071, 8.561], [1.948, 3.514, 6.927], [10.496, 2.237, 11.756], [4.215, 0.137, 10.078], [2.856, 9.693, 6.157], [10.082, 6.151, 13.073], [8.907, 4.061, 11.797], [3.471, 5.82, 9.209], [6.553, 8.381, 10.838], [10.289, 3.641, 12.572], [8.104, 3.951, 9.128], [0.556, 2.949, 9.119], [3.469, 4.04, 6.877], [0.383, 10.22, 13.171], [7.447, 10.14, 6.904], [10.467, 8.238, 11.415], [5.45, 3.87, 11.872], [4.96, 0.616, 12.632], [2.457, 4.13, 11.263], [3.614, 7.735, 16.452], [3.98, 4.497, 8.382], [5.157, 0.792, 7.735], [2.268, 5.27, 10.116], [6.697, 0.452, 10.507], [5.254, 0.923, 11.07], [7.414, 4.981, 6.841], [7.596, 9.628, 10.529], [8.761, 10.04, 11.572], [7.662, 6.705, 20.482], [9.441, 7.654, 21.03], [7.875, 1.465, 20.452], [2.554, 3.381, 16.912], [0.932, 7.516, 18.918], [9.538, 2.531, 21.058], [9.566, 0.557, 19.499], [9.201, 7.827, 15.087], [2.375, 5.303, 20.552], [0.611, 4.638, 18.793], [2.448, 9.509, 24.644], [5.945, 5.335, 20.675], [2.445, 2.825, 23.118], [2.429, 3.816, 19.021], [5.945, 8.074, 23.124], [10.306, 0.717, 17.487], [4.196, 6.671, 22.638], [5.889, 2.579, 20.976], [9.447, 9.505, 24.648], [7.695, 9.193, 22.831], [2.445, 1.449, 24.591], [7.029, 5.136, 18.228], [4.381, 1.306, 15.276], [4.198, 0.16, 24.216], [2.465, 8.943, 19.296], [8.973, 4.318, 18.274], [2.446, 6.7, 24.593], [0.696, 9.192, 22.828], [0.699, 6.672, 22.637], [5.873, 7.918, 21.002], [0.696, 3.943, 22.825], [5.946, 2.826, 23.118], [7.697, 0.158, 24.217], [2.443, 4.258, 24.645], [7.694, 6.673, 22.638], [9.511, 5.518, 16.764], [4.195, 1.422, 22.634], [7.696, 5.409, 24.217], [0.698, 1.421, 22.632], [9.446, 2.825, 23.118], [7.601, 2.758, 18.996], [5.947, 4.254, 24.647], [9.123, 5.334, 20.074], [4.195, 5.409, 24.219], [7.697, 1.421, 22.634], [5.856, 9.052, 19.158], [0.697, 5.408, 24.216], [9.446, 6.696, 24.591], [0.74, 1.354, 20.525], [4.196, 3.943, 22.83], [4.232, 7.736, 18.98], [9.446, 8.075, 23.122], [10.129, 3.552, 14.145], [4.199, 9.195, 22.827], [9.446, 1.445, 24.587], [4.208, 5.682, 14.991], [2.447, 8.076, 23.121], [4.196, 1.174, 20.486], [0.697, 0.16, 24.214], [1.433, 9.959, 17.872], [4.124, 6.394, 20.544], [9.241, 9.728, 16.897], [5.945, 9.503, 24.652], [2.528, 7.817, 21.011], [9.447, 4.256, 24.645], [2.488, 2.605, 20.908], [5.845, 3.858, 19.293], [4.04, 10.316, 18.881], [0.5, 6.284, 20.409], [5.947, 1.443, 24.585], [7.697, 3.943, 22.828], [5.943, 6.694, 24.593], [9.729, 2.696, 17.202], [6.224, 0.179, 20.282], [3.076, 1.182, 17.162], [2.736, 7.232, 14.894], [5.336, 9.424, 14.576], [1.289, 8.742, 15.247], [5.272, 6.197, 16.981], [4.381, 3.724, 14.887], [2.871, 10.215, 13.891], [8.498, 6.322, 14.307], [7.387, 7.834, 18.882], [1.125, 0.862, 15.632], [1.397, 1.917, 18.703], [5.53, 3.938, 16.324], [0.596, 4.054, 15.983], [6.711, 7.364, 15.691], [5.796, 3.697, 13.475], [2.263, 10.492, 20.65], [10.461, 7.791, 16.871], [6.164, 9.666, 17.219], [7.027, 9.239, 15.611], [4.241, 2.442, 18.91]]}, "structure_after_r2SCAN": {"cell_angstrom": [10.5, 10.5, 30.0], "elements": "Si Si O O O Si O Si Si O O Si O O Si O O O O O O Si O O Si Si Si Si O O O Si O O O O Si O Si O O O O O Si O O O Si O O Si O Si O O Si O O O Si O Si O O O O O Si O Si O Hf O Hf O O O O O O O O O Hf Hf Hf Hf O O O O O O O Hf Hf Hf O O O O O Hf Hf O O O O Hf O Hf O O O Hf O Hf Hf O Hf O O Hf O O O O Hf Hf Hf O Hf O O O O O Hf O Hf O O O O O Sm Te O O Sm Te O Te O O O O Sm O O O Sm O Te O", "tags": "1101001110111000010010110100001001100010000000110111110001011111001110111111111111212121212221121122212222212222121221221212122121211121211112221111111111111111111111", "positions_angstrom": [[1.483, 10.008, 14.218], [5.763, 7.563, 9.683], [6.332, 1.3, 5.348], [3.935, 4.385, 11.881], [5.314, 8.679, 8.555], [4.929, 1.329, 6.201], [5.394, 2.564, 10.888], [8.124, 4.765, 10.531], [4.583, -0.11, 13.86], [9.841, 3.925, 7.075], [6.588, 4.865, 11.108], [10.404, 9.843, 11.486], [1.279, 4.219, 12.289], [1.359, 10.039, 5.594], [8.41, 9.022, 7.542], [3.289, 8.158, 5.775], [5.456, 6.79, 6.571], [8.994, 6.162, 10.41], [3.045, 9.826, 7.787], [9.927, 9.384, 7.113], [4.498, 6.664, 10.158], [8.284, 3.799, 7.536], [2.404, 2.488, 10.724], [8.114, 7.259, 12.579], [10.483, 0.13, 6.24], [9.534, 6.992, 11.716], [7.74, 1.018, 6.122], [6.879, 6.454, 7.266], [4.402, 2.863, 6.282], [0.426, 1.409, 7.11], [0.682, 0.24, 10.312], [3.821, 6.833, 6.554], [3.861, 0.31, 5.511], [4.466, 4.657, 18.487], [1.421, 6.043, 15.517], [8.003, 7.577, 6.937], [0.567, 2.962, 7.501], [3.082, 6.84, 8.032], [0.907, 1.888, 10.358], [7.867, 2.301, 7.109], [8.279, 9.181, 9.134], [9.19, 0.723, 5.368], [6.716, 6.516, 8.885], [3.444, 5.372, 5.927], [4.472, 10.071, 8.561], [1.948, 3.514, 6.927], [10.452, 2.143, 11.625], [4.223, 0.159, 10.057], [2.856, 9.693, 6.157], [10.204, 6.138, 12.945], [8.917, 4.049, 11.744], [3.462, 5.816, 9.215], [6.529, 8.409, 10.838], [10.28, 3.515, 12.475], [8.104, 3.951, 9.128], [0.556, 2.949, 9.119], [3.469, 4.04, 6.877], [0.496, 10.193, 12.951], [7.447, 10.14, 6.904], [10.492, 8.217, 11.235], [5.499, 3.882, 11.828], [5.112, 0.594, 12.514], [2.484, 4.054, 11.238], [3.59, 7.625, 16.179], [3.98, 4.497, 8.382], [5.157, 0.792, 7.735], [2.269, 5.236, 10.128], [6.745, 0.483, 10.379], [5.318, 0.964, 10.965], [7.414, 4.981, 6.841], [7.589, 9.631, 10.508], [8.775, 10.01, 11.541], [7.995, 6.216, 20.099], [9.802, 7.218, 20.679], [8.207, 1.089, 20.092], [2.954, 3.049, 16.59], [1.294, 7.075, 18.615], [9.887, 2.112, 20.689], [9.852, 0.146, 19.167], [9.0, 7.447, 15.057], [2.688, 4.851, 20.284], [0.951, 4.26, 18.425], [2.794, 9.056, 24.276], [6.21, 4.87, 20.434], [2.792, 2.372, 22.751], [2.738, 3.414, 18.747], [6.291, 7.621, 22.757], [10.528, 0.442, 17.15], [4.542, 6.218, 22.271], [6.215, 2.142, 20.603], [9.793, 9.052, 24.281], [8.041, 8.74, 22.464], [2.791, 0.996, 24.223], [7.4, 4.942, 18.203], [4.749, 0.853, 15.143], [4.544, -0.293, 23.848], [2.798, 8.482, 18.89], [9.293, 3.945, 18.053], [2.792, 6.247, 24.226], [1.042, 8.74, 22.461], [1.045, 6.219, 22.27], [6.22, 7.472, 20.603], [1.042, 3.49, 22.458], [6.292, 2.373, 22.751], [8.043, -0.294, 23.849], [2.79, 3.805, 24.278], [8.04, 6.22, 22.27], [9.681, 5.19, 16.592], [4.541, 0.969, 22.267], [8.042, 4.956, 23.85], [1.044, 0.968, 22.265], [9.792, 2.372, 22.751], [7.889, 2.399, 18.638], [6.293, 3.801, 24.28], [9.516, 4.859, 19.887], [4.542, 4.956, 23.852], [8.043, 0.968, 22.266], [6.274, 8.583, 18.844], [1.043, 4.956, 23.849], [9.792, 6.243, 24.224], [1.071, 0.875, 20.167], [4.542, 3.49, 22.463], [4.61, 7.272, 18.619], [9.792, 7.622, 22.755], [10.047, 3.376, 14.021], [4.545, 8.742, 22.46], [9.792, 0.992, 24.22], [4.033, 5.307, 14.994], [2.793, 7.623, 22.754], [4.55, 0.734, 20.127], [1.043, -0.293, 23.847], [1.617, 9.566, 17.605], [4.434, 5.947, 20.211], [9.387, 9.579, 16.502], [6.292, 9.05, 24.285], [2.9, 7.408, 20.637], [9.793, 3.803, 24.278], [2.81, 2.145, 20.569], [6.145, 3.49, 18.957], [4.439, 9.841, 18.536], [0.836, 5.865, 20.114], [6.293, 0.99, 24.218], [8.043, 3.49, 22.461], [6.289, 6.242, 24.226], [9.984, 2.384, 16.912], [6.614, -0.237, 19.86], [3.345, 0.714, 16.896], [2.726, 7.034, 14.644], [5.382, 8.993, 14.096], [1.306, 8.519, 14.867], [5.393, 6.094, 16.704], [4.534, 3.439, 14.872], [3.009, 10.027, 13.643], [8.473, 5.981, 14.03], [7.971, 7.581, 18.649], [1.332, 0.634, 15.391], [1.65, 1.581, 18.376], [5.805, 3.74, 16.184], [0.866, 3.812, 15.733], [6.645, 6.817, 14.796], [5.911, 3.704, 13.389], [2.62, 10.054, 20.236], [10.476, 7.562, 16.763], [6.316, 8.506, 16.738], [7.092, 8.685, 15.029], [4.536, 2.018, 18.59]]}, "notes_on_the_results": {"known_limit": "Where our DFT code holds a lanthanide's 4f shell in the core, it uses pslibrary's PAW files with an added f projector. That projector was set by agreement with VASP, so a repeat in VASP isn't wholly independent. "}, "run_times": ["melt and quench of 2 cells with the learned potential PET-MAD, 64 runs (166 atoms): 2,149 to 7,914 s each on 4 vCPUs (AMD EPYC, Intel Xeon).", "r²SCAN relaxation in our DFT code, 128 runs (166 atoms): 129 to 959 s each on 16 vCPUs (AMD EPYC, Intel Xeon).", "HSE06 single point in our DFT code, 4 runs (166 atoms): 522 to 1,186 s each on 16 vCPUs (AMD EPYC, Intel Xeon)."]}